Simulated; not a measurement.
{"material": "amorphous Hf₅₈Zr₂₃La₁₉ oxide", "nominal_atomic_percent": {"Hf": 19.97, "La": 6.54, "O": 65.58, "Zr": 7.92}, "how_its_cells_were_made": "The learned potential PET-MAD-S 1.6 cooled 6 melts of about 100 atoms (starting temperature 4300 to 4500 K) at 94 to 99 K/ps, with its pressure corrected to DFT's, to 45% of their starting temperature, and then to 300 K in a few ps. VASP, in r²SCAN+rVV10 without spin, then relaxed each glass's atoms and volume at 0 K. Springs kept the hot anions from pairing. So fast a quench leaves more disorder than a real glass has, and the composition may really crystallise or unmix.", "cell": "Number 2 of 6. One cell's values scatter about the glass's.", "atoms_in_the_cell": {"Hf": 20, "La": 6, "O": 65, "Zr": 8}, "structure": {"method": "A learned potential's quench, last relaxed in r²SCAN+rVV10 by our DFT code.", "cubic_cell_side_angstrom": 10.873, "positions_angstrom": {"Hf": [[0.61, 6.48, 8.25], [5.47, 0.31, 7.51], [1.13, 3.17, 1.8], [4.39, 3.13, 1.33], [9.03, 8.92, 8.65], [2.89, 5.96, 10.6], [9.81, 6.02, 0.28], [3.49, 2.3, 5.39], [6.55, 0.59, 10.7], [2.99, 5.5, 6.1], [9.4, 5.35, 3.38], [0.34, 8.12, 5.21], [6.63, 6.11, 0.88], [3.97, 3.43, 8.72], [0.2, 2.75, 5.44], [3.17, 0.76, 10.22], [1.63, 6.47, 2.67], [8.51, 10.69, 5.34], [8.01, 7.28, 6.02], [1.33, 8.86, 0.11]], "La": [[3.78, 8.76, 5.06], [5.6, 6.51, 8.27], [1.14, 0.05, 3.55], [8.23, 2.32, 2.54], [5.55, 5.39, 4.05], [7.67, 8.92, 2.66]], "O": [[9.92, 10.33, 7.34], [9.71, 3.73, 4.34], [2.01, 3.78, 5.75], [1.71, 8.39, 3.63], [10.04, 1.62, 9.6], [0.07, 5.0, 1.96], [10.2, 1.01, 4.65], [9.9, 7.6, 6.79], [4.71, 2.17, 10.34], [2.8, 7.44, 1.22], [2.06, 2.63, 9.36], [8.32, 0.11, 1.39], [6.82, 1.62, 8.78], [0.08, 6.43, 4.09], [10.43, 2.03, 1.42], [10.54, 9.45, 9.96], [3.48, 0.38, 4.37], [3.87, 1.73, 7.56], [7.56, 2.38, 0.25], [9.85, 7.06, 9.33], [1.87, 10.64, 9.1], [3.21, 5.32, 8.23], [2.58, 4.77, 1.54], [8.23, 1.78, 6.05], [1.72, 1.31, 5.85], [4.93, 10.75, 9.48], [3.04, 5.99, 4.07], [8.24, 10.52, 9.67], [0.17, 4.71, 7.49], [7.32, 8.9, 5.14], [1.33, 2.56, 3.6], [5.54, 1.52, 5.67], [5.04, 9.65, 3.06], [9.82, 9.3, 4.37], [8.38, 4.96, 1.68], [4.19, 4.48, 10.48], [7.44, 10.57, 7.14], [4.58, 4.03, 5.93], [7.02, 3.63, 4.32], [4.61, 6.77, 6.07], [1.45, 9.62, 5.99], [10.74, 1.99, 7.33], [5.8, 7.27, 2.35], [7.45, 7.89, 7.91], [5.63, 1.39, 1.67], [1.62, 6.96, 6.5], [9.54, 4.24, 10.17], [0.99, 5.23, 9.99], [4.56, 9.63, 6.9], [4.93, 7.05, 10.67], [7.16, 5.6, 9.91], [8.06, 6.63, 4.05], [2.61, 1.95, 1.08], [6.23, 9.58, 0.61], [4.27, 2.73, 3.44], [7.07, 5.53, 6.33], [1.97, 7.55, 9.48], [3.11, 9.97, 0.56], [5.86, 3.99, 8.23], [0.53, 10.3, 1.35], [8.31, 7.33, 0.92], [5.76, 4.52, 1.79], [7.34, 0.38, 3.81], [0.32, 7.36, 1.08], [8.49, 3.37, 7.87]], "Zr": [[0.16, 3.4, 9.01], [6.88, 3.36, 6.28], [5.3, 0.76, 3.58], [7.55, 3.66, 9.58], [9.91, 0.28, 0.24], [1.03, 0.18, 7.34], [4.62, 8.67, 1.21], [8.71, 1.21, 8.01]]}}, "density": {"method": "The volume that VASP's r²SCAN+rVV10 gave after the learned potential's quench.", "known_error": "It was 4% from the measured density (root mean square) in 45 oxide glasses and dense films.", "g_per_cm3": 7.97}, "thermal_conductivity": {"method": "Calculated by the harmonic theory of Allen and Feldman, in r²SCAN+rVV10 without spin, by our plane-wave PAW DFT code. That relaxed the cell's atoms again at its volume, to 0.003 eV/Å, and found its force constants by perturbation theory, at 500 eV and Γ. They were interpolated to 4×4×4 wavevectors, with the long-ranged forces of the Born charges. A mode's diffusivity sums its couplings to the others by the heat flux, and we gave that sum's delta function a Gaussian's standard deviation of 1.1 meV, which is four spacings of the lower half of the modes. The modes have Bose–Einstein statistics, and the structure is frozen at every temperature. Anharmonicity, the long free paths of sound waves, any electrons' heat and a film's interfaces are left out.", "known_error": "It usually reads low, and it failed its check on films. For about 55 bulk oxide glasses at room temperature, it gave a median 0.8 of the measured value, and 0.65 to 1.1 for eight in ten. About a quarter of those were measured as diffusivities, which we multiplied by our own heat capacities. For 19 oxide and nitride films the median was 0.8 too, but that range was 0.5 to 1.6, and it predicted the changes between one laboratory's films no better than assuming none. In–Zn and In–Ga–Zn oxides read 0.45 to 0.75, and no oxide of Hf or Zr could be checked. Other temperatures are nearly unchecked, and the cold values can be much lower still, as Si₃N₄'s was at 100 K.", "at_300_k_w_per_m_k": 0.846, "along_x_y_and_z_at_300_k_w_per_m_k": [0.795, 0.887, 0.856], "by_temperature_w_per_m_k": {"100 K": 0.416, "150 K": 0.579, "200 K": 0.7, "250 K": 0.786, "300 K": 0.846, "400 K": 0.919, "500 K": 0.96, "600 K": 0.984}}, "dielectric_response": {"method": "Perturbation theory in r²SCAN+rVV10 by our DFT code, on a shifted 2×2×2 mesh, with the ions' part from the harmonic modes at Γ. One soft mode can dominate that part in a cell.", "known_error": "These weren't themselves checked against measurements. In 356 oxide cells both constants were a median 2% above those of a method in VASP, whose static constant erred by about 25% against measured oxides. That one was 1.6 to 1.8 times too high for five of nine films with much La or Zr, and only 0.4 to 0.6 of the four highest measured constants, those of Nb₂O₅, SrTa₂O₆, LaLuO₃ and a bismuth borate.", "electronic_dielectric_constant": 4.47, "static_dielectric_constant": 22.4, "mean_born_charges_e": {"Hf": 5.0, "La": 4.29, "O": -2.54, "Zr": 4.95}}, "run_times": ["r²SCAN+rVV10 relaxation, perturbation theory with a field and Allen–Feldman sums in our DFT code (99 atoms): 1,061 s on 16 vCPUs (AMD EPYC)."]}